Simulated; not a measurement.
{"formula": "La8Ir3Te4S", "space_group": "R-3m", "property": "plasma frequency and Fermi velocity", "method": {"name": "r²SCAN+rVV10", "program": "The DFT code and BoltzTraP2 26.3.1", "known_error": "In our tests on 28 metals, its plasma frequencies missed the measured ones by 13% in the median and were mostly too high, most of all in the magnets Fe and FeSn, at 1.7 and 2.6 times the measured."}, "notes": ["BoltzTraP2 interpolated the bands from 146 irreducible k-points. The sums over the Fermi surface are at 300 K, without spin–orbit coupling. The plasma frequency is Drude's, unscreened. All electrons are taken to have one mean free path λ, which isn't calculated. Correlations that make electrons heavier are left out."], "values": {"plasma_frequency_eV": 2.36, "rms_fermi_velocity_1e5_m_per_s": 2.99, "resistivity_times_mean_free_path_1e-16_ohm_m2": 29.0, "lowest_plasma_frequency_eV": 2.06, "highest_plasma_frequency_eV": 2.86, "resistivity_times_mean_free_path_along_best_axis_1e-16_ohm_m2": 21.7, "resistivity_times_mean_free_path_along_worst_axis_1e-16_ohm_m2": 34.9}, "structure": {"cell": {"a": 8.592, "c": 22.649}, "sites": [["La", "6c", 0, 0, 0.2371], ["La", "18h", 0.1614, 0.8386, 0.0965], ["Ir", "9d", 0.5, 0, 0.5], ["Te", "3a", 0, 0, 0], ["Te", "9e", 0.5, 0, 0], ["S", "3b", 0, 0, 0.5]], "relaxed_in": "r²SCAN+rVV10", "starting_structure": "a calculated one from the Alexandria database"}, "ground_state": {"method": "r²SCAN+rVV10", "program": "dft", "energy_above_hull_meV_per_atom": 18, "magnetic_order": "none"}, "notes_on_the_results": {"notes": ["The plasma frequency is 2.06 eV in the ab plane and 2.86 along c, with a root mean square of 2.36. On their own k-mesh, these sums have 0.72 states per eV and atom at the Fermi level.", "The resistivity times λ is 34.9 × 10⁻¹⁶ Ω m² in the ab plane and 21.7 along c, with a harmonic mean of 29.0."]}, "run_times": {"this_property": ["r²SCAN+rVV10 single point with band energies, 5 runs (16 atoms, 100 k-points): from 10 s (bands at 28 k-points) to 98 s (bands at 320 k-points) on 16 vCPUs, summing to 5.0 min.", "BoltzTraP2, band interpolation and Boltzmann transport, 3 runs (16 atoms, 7 bands): from 2 s (55 irreducible k-points) to 3 s (28 irreducible k-points) on 4 vCPUs (AMD EPYC), summing to 7 s.", "Together these used 81 vCPU-minutes."]}}